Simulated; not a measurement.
{"property": "migration barrier of a dopant or an impurity", "host": "BN", "host_structure": "hexagonal", "guest": "Be", "defect": "interstitial Be", "charge": 2, "unpaired_electrons": 0, "choice_of_charge": "Only this charge was tried. It needn't be the stable one at a given Fermi level.", "definition": "The highest point of the lowest path that was found on which the guest can travel without end in at least one direction, counted from the defect's lowest form (a form is a relaxed local minimum), at a fixed charge and spin. As for diffusion in equilibrium, the path needn't pass through that form, though a guest that starts there has to get out of it first. The guest may take a host atom's site while that atom stays beside it (within 3.3 Å for the lowest form, unless the path has a lower one, and about 4.7 Å on the way, or 0.3 Å more in the larger cell). It leaves out the energy to form the defect, and any trapping at others.", "method": "Plane-wave PAW DFT in our DFT code, on the host's measured lattice (Wyckoff, Crystal Structures, volume 1, 1963), with the supercell fixed and all atoms free, but for one far atom in each layer, whose two coordinates along the layer were fixed to keep the layers in register. Forms were relaxed from many starts and joined by climbing-image elastic bands, in r²SCAN at 420 eV, in 128 sites with one mean-value k-point. The search then went on from its low forms and hops in 432 sites with the Γ point. In all it took 68 relaxations and 55 bands in r²SCAN. r²SCAN's barrier is from single points on the deciding structures, at 520 eV with one mean-value k-point. HSE06's adds to each of those the change from r²SCAN to HSE06 in the 128-site cell, where both relaxed the forms and the bands. HSE06 had no search of its own. The barrier has no spin polarisation. Single points at 420 eV, with the searches' k-points, then tested the lowest form and the highest saddle against r²SCAN's triplet and, if that lay under 2.5 eV above, against a start with opposite spins. Warnings about magnetism can come from those. A charged cell has a uniform background, and no correction, which would nearly cancel in a barrier. There is no zero-point, thermal, spin–orbit or added dispersion term.", "known_errors": "Against measured barriers of interstitials, r²SCAN missed 13 in covalent semiconductors, mostly silicon, by 0.11 eV on average (at worst 0.75 too low); 5 of H, Li and He in TiO₂, SnO₂ and In₂O₃ by 0.42 eV on average (at worst 1.15 too low); and 10 loosely measured ones, most in nitrides, by 0.43 eV on average (at worst 1.15 too low). HSE06 did about as well. None was of a halogen or in HfO₂, ZrO₂ or Al₂O₃, and a measured barrier can include trapping or be along a harder direction. The search can miss a lower form or path. A second one, with other random starts and twice the effort, moved 3 of 97 barriers by over 0.1 eV. VASP, on the same structures, came within 0.02 eV of 18 r²SCAN barriers of closed-shell defects in hosts with a gap, on average, and 0.11 at worst.", "migration_barrier_eV": {"r2SCAN": 0.28, "HSE06": 0.34}, "r2SCAN_barrier_is_for_travel": "within the (0 0 1) plane", "directions": {"about": "These are r²SCAN's as relaxed, and those by extent count from form A. Directions and planes are in the conventional cell, and stand for their equivalents, which together may span more dimensions than one path does. All but the lowest had a lighter search, and so are upper bounds.", "r2SCAN_barriers_by_extent_of_travel_eV": {"within the (0 0 1) plane": 0.27}}, "path": {"about": "Structures and energies here are r²SCAN's as relaxed, before the final single points, and energies count from form A. A letter stands for all of a form's copies by symmetry, and a hop may be taken either way. Up to five of the lowest forms are listed, with those on the path. Other atoms than those named may lie well off their sites.", "forms": {"A": {"r2SCAN_energy_eV": 0.0, "is": "Be between the sites. Nearest to the guest are 4 N at 1.74 to 1.82 Å and 1 B at 1.86 Å."}, "B": {"r2SCAN_energy_eV": 0.13, "is": "Be between the sites. Nearest to the guest are 3 N at 1.71 to 1.82 Å and 1 B at 1.93 Å."}, "C": {"r2SCAN_energy_eV": 3.67, "is": "Be on a site of B, with a displaced B atom 2.7 Å from it. Nearest to the guest are 3 N at 1.53 to 1.62 Å."}}, "hops": [{"hop": 1, "between": ["A", "B"], "largest_moves": "Be by 1.5 Å", "r2SCAN_energies_along_it_eV": [0.0, 0.11, 0.27, 0.15, 0.16, 0.13], "is_the_highest": true}], "a_sequence_of_hops_that_repeats": [1, 1], "at_the_highest_saddle": "Nearest to the guest are 3 N at 1.67 to 1.82 Å and 1 B at 1.82 Å."}, "r2SCAN_as_relaxed_by_sites_in_the_supercell_eV": {"128": 0.26, "432": 0.27, "128, for the larger cell's form and saddle": 0.26}, "structures": {"about": "The cells are the host's measured ones. The atoms are those within 4.5 Å of the guest, in Å from it, as r²SCAN relaxed them. The saddle needn't lie beside the lowest form.", "space_group": "P6_3/mmc (194)", "conventional_cell_ang": [[2.504, 0.0, 0.0], [-1.252, 2.169, 0.0], [0.0, 0.0, 6.661]], "supercell_ang": [[15.024, 0.0, 0.0], [-7.512, 13.011, 0.0], [0.0, 0.0, 19.983]], "lowest_form": ["Be 0.00 0.00 0.00", "N 0.00 0.00 -1.74", "N 0.00 -1.40 1.16", "N -1.22 0.70 1.16", "N 1.22 0.70 1.16", "B 0.00 0.00 1.86", "B -1.28 0.74 -2.06", "B 0.00 -1.48 -2.06", "B 1.29 0.74 -2.06", "B -1.27 -2.18 1.11", "B -2.52 -0.01 1.11", "B 1.27 -2.18 1.11", "B -1.25 2.19 1.11", "B 2.52 -0.01 1.11", "B 1.25 2.19 1.11", "N -2.51 -1.45 1.10", "N 2.51 -1.45 1.10", "N 0.00 2.90 1.10", "N -2.50 0.00 -2.16", "N -1.25 -2.17 -2.16", "N -1.25 2.17 -2.16", "N 1.25 -2.17 -2.16", "N 1.25 2.17 -2.16", "N 2.50 0.00 -2.16", "N 0.00 0.00 3.57", "B -2.51 -1.45 -2.20", "B 0.00 2.90 -2.20", "B 2.51 -1.45 -2.20", "N -1.25 -3.61 1.04", "N 1.25 -3.61 1.04", "N -3.75 0.72 1.04", "N -2.50 2.89 1.04", "N 3.75 0.72 1.04", "N 2.50 2.89 1.04", "B 0.00 -1.49 3.99", "B -1.29 0.74 3.99", "B 1.29 0.74 3.99", "B -3.76 0.73 -2.26", "B -2.51 2.90 -2.26", "B -1.25 -3.62 -2.26", "B 1.25 -3.62 -2.26", "B 2.51 2.90 -2.26", "B 3.77 0.73 -2.26", "B 0.00 -4.34 1.03", "B -3.76 2.17 1.03", "B 3.76 2.17 1.03", "B -3.77 -2.18 1.04", "B 3.77 -2.18 1.05", "B 0.00 4.35 1.04"], "highest_saddle": ["Be 0.00 0.00 0.00", "N 0.00 -0.23 -1.65", "B 0.00 -0.28 1.80", "N 1.21 0.45 1.29", "N -1.21 0.45 1.29", "N 0.00 -1.69 1.45", "B 1.29 0.51 -1.96", "B -1.30 0.51 -1.96", "B 0.00 -1.73 -1.90", "B 1.25 1.94 1.31", "B -1.25 1.94 1.31", "B 2.53 -0.27 1.29", "B -2.53 -0.27 1.30", "N 0.00 2.64 1.30", "N 1.25 1.93 -2.02", "N -1.26 1.93 -2.02", "B 1.27 -2.44 1.37", "B -1.27 -2.44 1.37", "N 2.50 -0.24 -2.02", "N -2.51 -0.24 -2.02", "N 2.51 -1.70 1.31", "N -2.51 -1.70 1.31", "N 1.25 -2.41 -1.97", "N -1.25 -2.41 -1.97", "B 0.00 2.66 -2.05", "B 2.51 -1.69 -2.02", "B -2.51 -1.69 -2.02", "N 2.50 2.63 1.27", "N -2.50 2.63 1.27", "N 3.75 0.46 1.25", "N -3.75 0.46 1.25", "B 2.52 2.66 -2.08", "B -2.52 2.66 -2.08", "N 0.00 -0.24 4.23", "N 1.25 -3.87 1.30", "N -1.25 -3.87 1.30", "B 0.00 4.10 1.28", "B 3.77 0.49 -2.08", "B -3.77 0.49 -2.08", "B 3.76 1.91 1.26", "B -3.76 1.91 1.26"]}, "warnings_in_any_run_including_those_set_aside": {"cutoff_below_recommended": "The cutoff of 420 eV is below the recommended 500 eV.", "neb_end_point": "The last end point has a residual force of 0.175 eV/Å, so the barrier from this end point is underestimated.", "lost_moment": "An atom or the cell lost its initial magnetic moment."}, "run_times": ["a first look at one charge, with several r²SCAN relaxations side by side, in our DFT code (129 atoms): 95 s on 16 vCPUs (AMD EPYC).", "a stretch of the search, which is many r²SCAN relaxations and elastic bands, in our DFT code, 2 runs (129 to 433 atoms): 2,630 to 3,331 s each on 16 vCPUs (AMD EPYC).", "r²SCAN single point, in our DFT code, 2 runs (129 atoms): 16 to 19 s each on 16 vCPUs (AMD EPYC).", "r²SCAN single point, at the higher cutoff and on the finer mesh, in our DFT code, 3 runs (433 atoms): 62 to 95 s each on 16 vCPUs (AMD EPYC).", "relaxations in r²SCAN and then in HSE06, in our DFT code, 2 runs (129 atoms): 67 to 75 s each on 16 vCPUs (AMD EPYC).", "elastic bands in r²SCAN and then in HSE06, with their ends' relaxations, in our DFT code (129 atoms): 359 s on 16 vCPUs (AMD EPYC).", "HSE06 single point, in our DFT code (129 atoms): 43 s on 16 vCPUs (AMD EPYC).", "r²SCAN single points that test a closed shell against spin-polarised states, in our DFT code, 3 runs (129 to 433 atoms): 41 to 289 s each on 16 vCPUs (AMD EPYC)."]}